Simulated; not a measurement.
{"formula": "N2H9InP2O8", "space_group": "Fdd2", "property": "vacancy", "of": {"defect": "N vacancy", "charge": 0}, "method": {"name": "r²SCAN supercell, relaxed in a fixed cell", "program": "dft", "known_error": "In 25 pure metals the vacancy's energy was 0.3 eV from the measured one on average and up to 1.1 eV off, and five vacancies other than O's in compounds with a gap were 0.2 to 1.1 eV too low; no alloy or metallic compound was checked, and of magnetic compounds only two oxides, whose O vacancies were 0.3 and 0.9 eV too high."}, "notes": ["Only the neutral defect was calculated, though in a crystal with a gap a charged one may cost less.", "The remaining notes are on the crystal's structure and ground state.", "The gap in r²SCAN is typically 20 to 30% too narrow, by our tests."], "structure": {"cell": {"a": 9.055, "b": 17.662, "c": 9.842}, "sites": [["N", "16b", 0.0759, 0.101, 0], ["H", "8a", 0, 0, 0.7196], ["H", "16b", 0.0233, 0.3743, 0.5242], ["H", "16b", 0.0739, 0.0763, 0.905], ["H", "16b", 0.1606, 0.1395, -0.0059], ["H", "16b", 0.1474, 0.3107, 0.3232], ["In", "8a", 0, 0, 0.3567], ["P", "16b", 0.0339, 0.2989, 0.8758], ["O", "16b", 0.019, 0.1218, 0.3393], ["O", "16b", 0.0775, 0.2522, 0.751], ["O", "16b", 0.0806, 0.0538, 0.7248], ["O", "16b", 0.0905, 0.247, 0.4444]], "relaxed_in": "r²SCAN", "starting_structure": "a calculated one from the Materials Project"}, "values": {"formation_energy_with_its_atom_put_in_its_element_eV": null, "element_as": null, "change_of_net_moment_muB": null}, "ground_state": {"method": "r²SCAN", "program": "dft", "energy_above_hull_meV_per_atom": 0, "magnetic_order": "none"}, "notes_on_the_results": {"notes": ["Its energy isn't settled. Of the 76 atoms over 5.1 Å away, it moves 3 by more than the 0.5 Å that is allowed. The largest such move is O's 1.42 Å, so the supercell may be too small for it, or the crystal unstable. In a supercell of 132 atoms that repeats every 9.8 Å, the calculation gave 4.06 eV for the vacancy, against N₂ molecules. Relaxed again without the vacancy, the supercell stays 0.10 eV above the undistorted crystal, so the vacancy is set against the undistorted one, with only 0.05 eV taken off for that. The cell's net moment changed by 1.00 μB. A lone vacancy's energy in this crystal may be very different, so nothing here counts as a value. A learned potential (PET-OMat) gave DFT its first guess."]}, "run_times": {"this_property": ["The learned potential PET-OMat, relaxations of a supercell with a vacancy (131 atoms, 1 defect position): 9.1 min on 16 vCPUs (AMD EPYC).", "r²SCAN relaxation in a fixed cell, 6 runs (9 k-points): from 69 s (132 atoms, 12 steps) to 5.1 min (131 atoms, spin-polarised, 26 steps) on 16 vCPUs (AMD EPYC), summing to 13 min.", "r²SCAN single point, 9 runs: from 23 s (132 atoms, 12 k-points) to 82 s (131 atoms, 9 k-points, spin-polarised) on 16 vCPUs, summing to 7.3 min.", "r²SCAN single point, 2 runs (44 atoms): 17 s (3×3×3 k-mesh) and 39 s (36 k-points) on 4 vCPUs.", "Together these used 7.8 vCPU-hours.", "Its runs, timed or not, include those on the perfect crystal, but not any shared ones behind its element's energy."]}}